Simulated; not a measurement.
{"formula": "NaHg2MnCl8", "space_group": "P-1", "property": "effective masses", "method": {"name": "r²SCAN+U+rVV10 without spin–orbit coupling or phonons, as the bare bands' conductivity masses, averaged over each edge's carriers at 300 K", "program": "The DFT code and BoltzTraP2 26.3.1"}, "notes": ["A carrier's mass is the harmonic mean over directions.", "The distance to the next band is the least at one k-point, among the states within 0.1 eV of the edge.", "A density-of-states mass is that of one band with both spins which would hold as many carriers.", "The moments are held in their order, which a real crystal may have lost at 300 K. Another order, even of nearly the same energy, can halve or double a heavy mass.", "These masses can depend strongly on the U, and with the same U two codes differed by a quarter in one of our tests. Real carriers in such a crystal may hop as small polarons, which are left out.", "Coordinates of k are in the reciprocal axes of the conventional cell.", "The remaining notes are on the crystal's structure and ground state.", "In our tests on five chlorides and bromides, the gap in r²SCAN with a U was up to 1.5 eV too narrow.", "r²SCAN+U+rVV10 can choose the wrong magnetic order, or give one to a crystal that really has none."], "caution": "Some of these results are doubtful; see the notes after them.", "structure": {"cell": {"a": 6.371, "b": 6.213, "c": 7.938, "alpha": 105.96, "beta": 91.69, "gamma": 102.51}, "sites": [["Na", "1a", 0, 0, 0], ["Hg", "2i", 0.4751, 0.7531, 0.2061], ["Mn", "1b", 0, 0, 0.5], ["Cl", "2i", 0.0755, 0.7219, 0.2087], ["Cl", "2i", 0.1408, 0.811, 0.6654], ["Cl", "2i", 0.3451, 0.2446, 0.5117], ["Cl", "2i", 0.4147, 0.2586, 0.089]], "relaxed_in": "r²SCAN+U+rVV10 (U = 1.7 eV on Mn)", "starting_structure": "a calculated one from the Alexandria database"}, "values": {"electron_mass_mₑ": 3.4, "electron_masses_by_direction_mₑ": {"along [110]": 1.4, "at 9° from the normal to the ab plane": 8.8, "at 9° from [1−10]": 19}, "electron_density_of_states_mass_mₑ": 3.2, "effective_density_of_conduction_states_at_300_K_per_cm3": 1.4e+20, "conduction_bottom_at": "zone-boundary point k = (0.5, −0.5, 0.5)", "distance_to_the_next_conduction_band_of_its_spin_eV": 1.52, "distance_to_the_conduction_bottom_of_the_other_spin_eV": 1.46, "hole_mass_mₑ": 1.7, "hole_masses_by_direction_mₑ": {"at 2° from [011]": 0.74, "at 13° from [110]": 2.5, "at 7° from [1−11]": 17}, "hole_density_of_states_mass_mₑ": 1.9, "effective_density_of_valence_states_at_300_K_per_cm3": 6.5e+19, "valence_top_at": "zone-boundary point k = (0, 0.5, 0)", "distance_to_the_next_valence_band_of_its_spin_eV": 0.43, "distance_to_the_valence_top_of_the_other_spin_eV": 0.56}, "ground_state": {"method": "r²SCAN+U+rVV10", "program": "dft", "energy_above_hull_meV_per_atom": 27, "magnetic_order": "ferromagnetic", "kind_of_order_is_decided_in_this_method": false}, "notes_on_the_results": {"notes": ["The gap of these bands, 0.84 eV, is well under HSE06's, 1.91, but HSE06 can overstate the gaps of such compounds, so either may be the nearer.", "The remaining notes are on the crystal's structure and ground state.", "The crystal's relaxation moved far from the starting structure.", "The magnetic order is undecided, since the lowest states are too close to rank with confidence.", "The gap depends on the order: in r²SCAN+U+rVV10 and on the same k-points, another state, with opposed spins and no net moment, has a gap that is 0.21 eV wider."], "on_the_method": {"known_error": "We have no test on magnets or on bands as narrow as its electrons', whose masses depend strongly on the functional and the U, and whose real carriers often hop as small polarons."}}, "run_times": {"this_property": ["r²SCAN+U+rVV10 single point with band energies, 5 runs (12 atoms, 144 k-points, spin-polarised): from 19 s (bands at 307 k-points) to 72 s (bands at 266 k-points) on 16 vCPUs, summing to 3.9 min.", "BoltzTraP2, band interpolation and Boltzmann transport (12 atoms, 2 bands, 633 irreducible k-points): 7 s on 4 vCPUs (AMD EPYC).", "Together these used 63 vCPU-minutes."]}}